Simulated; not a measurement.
{"subject": "Diffusion of As in place of Si, with one Si vacancy, along the Σ3 (111)[1-10] symmetric tilt boundary of NiSi2 (fluorite)", "series": ["Vacancies, alone or with a guest, diffusing along the Σ3 (111)[1-10] symmetric tilt boundary of NiSi2 (fluorite), in which the moving element changes", "Diffusion of As in place of Si, with one Si vacancy, along grain boundaries of NiSi2 (fluorite), in which the boundary changes"], "method": "Plane-wave PAW r²SCAN in our DFT code, at a cutoff of 480 eV, with no spin–orbit coupling, zero-point energy, tunnelling or entropy. The periodic cell has 210 sites and one defect, 10.1 Å from its images. Its size is fixed, as are the atoms at its second boundary, 16.4 Å away. The perfect crystal's cell has 96 sites, and meshes that are about as dense. A learned potential proposed the defect's forms and the hops between them, some of several atoms at once, within about 4.5 Å of the boundary. An optimiser of ours then relaxed on r²SCAN's forces the forms that might be lowest, and the forms and saddles of the lowest routes, aiming at 0.03 eV/Å, on 4 k-points and with a Gaussian smearing of 0.25 eV. Those runs had no spin. It passed by those of the host's hops that the potential, corrected by the case's DFT results, put about 0.3 eV or more under their route's top. Hops in which atoms pass from site to site in a ring round the cell, or that take an antisite about half its width from the rest of the defect, were left out. Each relaxed hop was traced from end to end, in steps that move no atom by more than about 1 Å, so a short one may have no points but its ends and its top. No frequencies were calculated. Each energy is a single point on 21 k-points, with a search for lower electronic states, extrapolated from a smearing of 0.15 eV. There the program solves a few k-points and interpolates to the rest, and the search's trials take a coarser mesh. The other methods are such single points on r²SCAN's deciding structures, on 21 k-points, scaled to their own volume of NiSi2: PBEsol (360 eV, lengths × 1.0007) and RPBE (360 eV, lengths × 1.0174). Lengths, charges and moments are r²SCAN's. A route is a chain of hops that carries As on without end, at least partly along the named direction, and its migration barrier is its highest point over that defect's lowest form. A guest and its vacancy or extra atom travel together, within about half the cell's width, so routes on which they part are left out. Of the host's atoms only Si was sent from site to site, so forms and routes with antisites weren't sought, though any that turned up count. They could raise or lower the barrier. Each migration barrier counts from the lowest state in its own cell, so where the boundary binds the mover it can have a higher one than the crystal and still carry more.", "known_errors": "In random cases without a gap, a second search, twice as hard and on another potential, changed the easiest direction's value by 0.03 eV on average (2% of the mean value), and by over 0.1 eV in 4 of 32, and the other direction's by 0.02 eV on average (1% of the mean value), and by over 0.1 eV in 3 of 32. In tests, mostly of metals' grain boundaries, a new search in a cell of about twice the area changed the easiest direction's value by 0.15 eV on average (8% of the mean value), and by over 0.1 eV in 7 of 12, and the other direction's by 0.13 eV on average (6% of the mean value), and by over 0.1 eV in 3 of 11. One ordered boundary or interface at 0 K isn't a real one, which is more disordered and has many routes. ", "lab_check": "Too few measurements could be compared to pass or fail our migration barriers in conducting compounds. The mean error of r²SCAN was 1.56 eV for 3 loosely measured activation energies of guests in films of TiN (205% of their size, with all of ours too high). Such measurements disagree widely, and a film may have open gaps between its grains.", "clean_boundary": {"method": "r²SCAN", "crystal": "fluorite", "sigma": 3, "disorientation_deg": 60.0, "energy_J_m2": 0.639, "excess_volume_A": 0.82, "work_of_separation_J_m2": 1.59, "roomiest_hole_radius_A": 2.51, "roomiest_hole_radius_in_the_bulk_A": 2.33, "repeat_in_coincidence_cells": 1, "found_by": "A search of 7,980 trials on interatomic potentials, ranked by the learned PET-MAD, varied the grains' slide, the boundary's number of atoms and its repeat, at the crystal's composition. r²SCAN relaxed the lowest candidates, and this is the lowest of those that ended soundly, or the simplest that ties with it."}, "in_the_perfect_crystal": [{"defect": "As in place of Si, with one Si vacancy", "searched": {"PET-MAD": {"starts": 97, "forms": 5, "paths": 5}, "r²SCAN": {"forms": 2, "paths": 2}}, "forms": [{"form": "A", "As": {"neighbours_A": {"Ni": [2.37, 2.37, 2.45, 2.45], "Si": [2.75, 2.75, 2.75, 2.75, 2.91]}, "next_atom_beyond_those_A": 3.64, "Voronoi_volume_A3": 16.6, "from_the_nearest_Si_site_A": 0.17, "Bader_charge_e": -0.14}, "emptiest_Si_site_before_it_was_emptied": {"neighbours_A": {"Ni": [2.33, 2.33, 2.33, 2.33], "Si": [2.69, 2.69, 2.69, 2.69, 2.69, 2.69]}, "next_atom_beyond_those_A": 3.81, "Voronoi_volume_A3": 14.0}, "nearest_atom_to_that_site_now_A": 2.41, "As_to_that_A": 2.52, "over_the_lowest_form_eV": {"r²SCAN": 0.0}}, {"form": "B", "As": {"neighbours_A": {"Ni": [2.36, 2.41, 2.41, 2.42], "Si": [2.75, 2.75, 2.75, 2.76, 2.76, 2.76]}, "next_atom_beyond_those_A": 3.8, "Voronoi_volume_A3": 15.1, "from_the_nearest_Si_site_A": 0.01, "Bader_charge_e": -0.14}, "emptiest_Si_site_before_it_was_emptied": {"neighbours_A": {"Ni": [2.33, 2.33, 2.33, 2.33], "Si": [2.69, 2.69, 2.69, 2.69, 2.69, 2.69]}, "next_atom_beyond_those_A": 3.81, "Voronoi_volume_A3": 14.0}, "nearest_atom_to_that_site_now_A": 2.41, "As_to_that_A": 3.8, "over_the_lowest_form_eV": {"r²SCAN": 0.36}}], "main_hops": [{"hop": 1, "between_forms": ["A", "A"], "atoms_that_move_A": [["As", 2.36]], "As_at_the_top": {"neighbours_A": {"Ni": [2.25, 2.26]}, "next_atom_beyond_those_A": 2.64, "Voronoi_volume_A3": 17.2, "Bader_charge_e": -0.19}, "top_over_its_two_ends_eV": {"r²SCAN": [1.28, 1.28]}, "top_over_the_lowest_form_eV": {"r²SCAN": 1.28}}, {"hop": 2, "between_forms": ["A", "B"], "atoms_that_move_A": [["Si", 2.51]], "Si_at_the_top": {"neighbours_A": {"Ni": [2.13, 2.14]}, "next_atom_beyond_those_A": 2.77, "Voronoi_volume_A3": 17.5, "Bader_charge_e": 0.65}, "top_over_its_two_ends_eV": {"r²SCAN": [1.48, 1.12]}, "top_over_the_lowest_form_eV": {"r²SCAN": 1.48}}], "lowest_route_in_any_direction": {"hops_in_a_repeat": 6, "repeat_A": 3.8, "highest_hop": 2, "migration_barrier_eV": {"r²SCAN": 1.48, "PBEsol": 1.34, "RPBE": 1.29}}}], "at_the_boundary": [{"defect": "As in place of Si, with one Si vacancy", "searched": {"PET-MAD": {"starts": 334, "forms": 59, "paths": 426}, "r²SCAN": {"forms": 11, "paths": 8, "further_tops_looked_at": 21}}, "forms": [{"form": "A", "As": {"height_A": 1.09, "neighbours_A": {"Ni": [2.39, 2.39, 2.39], "Si": [2.4, 2.77, 2.78, 2.79]}, "next_atom_beyond_those_A": 3.8, "Voronoi_volume_A3": 19.0, "from_the_nearest_Si_site_A": 0.11, "Bader_charge_e": -0.35}, "emptiest_Si_site_before_it_was_emptied": {"height_A": 4.31, "neighbours_A": {"Ni": [2.23, 2.34, 2.34, 2.34], "Si": [2.68, 2.68, 2.68, 2.75, 2.75, 2.75]}, "next_atom_beyond_those_A": 3.81, "Voronoi_volume_A3": 14.1}, "nearest_atom_to_that_site_now_A": 2.12, "As_to_that_A": 5.45, "over_the_lowest_form_eV": {"r²SCAN": 0.0}}, {"form": "B", "As": {"height_A": 1.15, "neighbours_A": {"Ni": [2.4, 2.4, 2.4], "Si": [2.43, 2.75, 2.75, 2.76]}, "next_atom_beyond_those_A": 3.79, "Voronoi_volume_A3": 19.0, "from_the_nearest_Si_site_A": 0.06, "Bader_charge_e": -0.34}, "emptiest_Si_site_before_it_was_emptied": {"height_A": 4.31, "neighbours_A": {"Ni": [2.23, 2.34, 2.34, 2.34], "Si": [2.68, 2.68, 2.68, 2.75, 2.75, 2.75]}, "next_atom_beyond_those_A": 3.81, "Voronoi_volume_A3": 14.1}, "nearest_atom_to_that_site_now_A": 2.14, "As_to_that_A": 3.85, "over_the_lowest_form_eV": {"r²SCAN": 0.03}}, {"form": "C", "As": {"height_A": 1.08, "neighbours_A": {"Ni": [2.4, 2.4, 2.41], "Si": [2.4, 2.76, 2.77, 2.78]}, "next_atom_beyond_those_A": 3.78, "Voronoi_volume_A3": 19.1, "from_the_nearest_Si_site_A": 0.13, "Bader_charge_e": -0.38}, "emptiest_Si_site_before_it_was_emptied": {"height_A": 1.2, "neighbours_A": {"Ni": [2.37, 2.37, 2.37], "Si": [2.4, 2.64, 2.64, 2.64]}, "next_atom_beyond_those_A": 3.81, "Voronoi_volume_A3": 17.7}, "nearest_atom_to_that_site_now_A": 2.33, "As_to_that_A": 3.8, "over_the_lowest_form_eV": {"r²SCAN": 0.72}}, {"form": "D", "As": {"height_A": 0.07, "neighbours_A": {"Ni": [2.25, 2.33], "Si": [2.38, 2.39]}, "next_atom_beyond_those_A": 3.04, "Voronoi_volume_A3": 19.6, "from_the_nearest_Si_site_A": 2.19, "Bader_charge_e": -0.58}, "emptiest_Si_site_before_it_was_emptied": {"height_A": 1.2, "neighbours_A": {"Ni": [2.37, 2.37, 2.37], "Si": [2.4, 2.64, 2.64, 2.64]}, "next_atom_beyond_those_A": 3.81, "Voronoi_volume_A3": 17.7}, "nearest_atom_to_that_site_now_A": 2.27, "As_to_that_A": 2.27, "host_atoms_well_off_their_sites": 1, "over_the_lowest_form_eV": {"r²SCAN": 1.5}}], "main_hops": [{"hop": 1, "between_forms": ["D", "one that isn't listed"], "atoms_that_move_A": [["Si", 1.92]], "Si_at_the_top": {"height_A": 0.5, "neighbours_A": {"Ni": [2.32, 2.56, 2.89], "As": [2.41], "Si": [2.74]}, "next_atom_beyond_those_A": 3.18, "Voronoi_volume_A3": 19.9, "Bader_charge_e": 0.41}, "top_over_the_lowest_form_eV": {"r²SCAN": 1.93}}, {"hop": 2, "between_forms": ["one that isn't listed", "one that isn't listed"], "atoms_that_move_A": [["Si", 1.92]], "Si_at_the_top": {"height_A": 0.53, "neighbours_A": {"Ni": [2.32, 2.53, 2.95], "As": [2.41], "Si": [2.72]}, "next_atom_beyond_those_A": 3.17, "Voronoi_volume_A3": 20.0, "Bader_charge_e": 0.42}, "top_over_the_lowest_form_eV": {"r²SCAN": 1.95}}, {"hop": 3, "between_forms": ["D", "C"], "atoms_that_move_A": [["As", 2.2], ["Si", 2.05]], "As_at_the_top": {"height_A": 0.82, "neighbours_A": {"Ni": [2.33, 2.38], "Si": [2.35]}, "next_atom_beyond_those_A": 2.64, "Voronoi_volume_A3": 18.8, "Bader_charge_e": -0.46}, "top_over_its_two_ends_eV": {"r²SCAN": [0.5, 1.28]}, "top_over_the_lowest_form_eV": {"r²SCAN": 2.0}}, {"hop": 4, "between_forms": ["one that isn't listed", "one that isn't listed"], "atoms_that_move_A": [["As", 2.21], ["Si", 2.06]], "As_at_the_top": {"height_A": 0.82, "neighbours_A": {"Ni": [2.33, 2.38], "Si": [2.35]}, "next_atom_beyond_those_A": 2.65, "Voronoi_volume_A3": 18.8, "Bader_charge_e": -0.46}, "top_over_the_lowest_form_eV": {"r²SCAN": 2.01}}], "lowest_route_along_[1-10]": {"hops_in_a_repeat": 9, "repeat_A": {"[1-10]": 1.9, "[11-2]": 3.3}, "highest_hop": 4, "migration_barrier_eV": {"r²SCAN": 2.01, "PBEsol": 1.69, "RPBE": 1.49}}, "lowest_route_along_[11-2]": {"hops_in_a_repeat": 9, "repeat_A": {"[1-10]": 1.9, "[11-2]": 3.3}, "highest_hop": 4, "migration_barrier_eV": {"r²SCAN": 2.01, "PBEsol": 1.69, "RPBE": 1.49}}}], "result": {"in the perfect crystal": {"migration_barrier_eV": {"r²SCAN": 1.48, "PBEsol": 1.34, "RPBE": 1.29}}, "along [1-10]": {"migration_barrier_eV": {"r²SCAN": 2.01, "PBEsol": 1.69, "RPBE": 1.49}}, "along [11-2]": {"migration_barrier_eV": {"r²SCAN": 2.01, "PBEsol": 1.69, "RPBE": 1.49}}, "segregation_energy_eV_negative_if_bound": {"r²SCAN": 0.35, "PBEsol": 0.25, "RPBE": 0.11}, "easiest_top_over_the_lowest_state_in_the_perfect_crystal_eV": {"r²SCAN": 2.35, "PBEsol": 1.93, "RPBE": 1.6}, "easiest_direction_less_the_perfect_crystal_eV": {"r²SCAN": 0.52, "PBEsol": 0.35, "RPBE": 0.2}, "agreement": "The methods agree on the sign. In r²SCAN, PBEsol and RPBE the migration barrier is higher along the boundary. They span 0.32 eV, or 62% of the largest.", "with_the_segregation_energy_counted": {"about": "That difference plus the segregation energy is the change in the activation energy of the flux that this defect carries, while it's dilute and in equilibrium with the perfect crystal. A strongly bound one soon fills its sites, and then gains less. Another defect may carry more.", "easiest_direction_less_the_perfect_crystal_eV": {"r²SCAN": 0.87, "PBEsol": 0.6, "RPBE": 0.31}, "agreement": "The methods agree on the sign. In r²SCAN, PBEsol and RPBE that flux has a higher activation energy along the boundary. They span 0.56 eV, or 64% of the largest."}, "second_code": "On the same structures and the relaxations' k-points, r²SCAN gives the easiest route a migration barrier of 1.98 eV in our DFT code and 1.99 eV in VASP, 0% apart.", "log10_rates": {"about": "The common logarithm of (kT/h) exp(−E/kT), per second, with that migration barrier as E. The prefactor is assumed, and entropies and correlation are left out, so it may be off by a few powers of ten. It's for a defect that is already there.", "at_100_C": {"easiest direction": {"r²SCAN": -14.3, "PBEsol": -9.9, "RPBE": -7.2, "spread": 7.1}, "perfect crystal": {"r²SCAN": -7.1, "PBEsol": -5.2, "RPBE": -4.5, "spread": 2.6}}, "at_400_C": {"easiest direction": {"r²SCAN": -1.9, "PBEsol": 0.5, "RPBE": 2.0, "spread": 3.9}, "perfect crystal": {"r²SCAN": 2.1, "PBEsol": 3.1, "RPBE": 3.5, "spread": 1.4}}}}, "structures": {"of": "As in place of Si, with one Si vacancy, at the boundary, relaxed in r²SCAN", "cell_A": [[9.5214, -3.2983, 0.0], [7.6171, 6.5966, 0.0], [0.0, 0.0, 32.7343]], "boundary_at_z_A": 16.37, "symbols": "Si Si Si Si Si Si Si Si Si Si Si Si Si Si Ni Ni Ni Ni Ni Ni Ni Ni Ni Ni Ni Ni Ni Ni Ni Ni Ni Ni Ni Ni Ni Ni Ni Ni Ni Ni Ni Ni Ni Ni Ni Ni Ni Ni Ni Ni Ni Ni Ni Ni Ni Ni Ni Ni Ni Ni Ni Ni Ni Ni Ni Ni Ni Ni Ni Ni Ni Ni Ni Ni Ni Ni Ni Ni Ni Ni Ni Ni Ni Ni Si Si Si Si Si Si Si Si Si Si Si Si Si Si Si Si Si Si Si Si Si Si Si Si Si Si Si Si Si Si Si Si Si Si Si Si Si Si Si Si Si Si Si Si Si Si Si Si Si Si Si Si Si Si Si Si Si Si Si Si Si Si Si Si Si Si Si Si Si Si Si Si Si Si Si Si Si Si Si Si Si Si Si Si Si Si Si Si Si Si Si Si Si Si Si Si Si Si Si Si Si Si Si Si Si Si Si Si Si Si Si Si Si Si Si Si Si Si Si Si Si Si Si Si As", "lowest_form_A": [[1.9, 0.0, 1.2], [1.9, 0.0, 31.53], [5.71, 0.0, 1.2], [5.71, 0.0, 31.53], [7.62, 3.3, 1.2], [7.62, 3.3, 31.53], [9.52, 0.0, 1.2], [9.52, 0.0, 31.53], [11.43, 3.3, 1.2], [11.43, 3.3, 31.53], [13.33, -0.0, 1.2], [13.33, -0.0, 31.53], [15.23, 3.3, 1.2], [15.23, 3.3, 31.53], [1.9, 2.2, 2.09], [3.81, 1.09, 5.12], [1.91, -0.0, 8.18], [1.9, 2.16, 11.25], [3.79, 1.07, 14.28], [3.81, 1.09, 18.44], [1.9, 2.19, 21.46], [1.9, -0.01, 24.54], [3.8, 1.1, 27.61], [1.9, 2.2, 30.65], [5.71, 2.2, 2.08], [7.61, 1.1, 5.11], [5.72, -0.0, 8.2], [5.71, 2.18, 11.28], [7.6, 1.09, 14.3], [7.62, 1.08, 18.41], [5.72, 2.19, 21.46], [5.71, -0.01, 24.54], [7.61, 1.1, 27.62], [5.71, 2.2, 30.65], [7.62, 5.5, 2.08], [9.52, 4.39, 5.12], [7.62, 3.28, 8.2], [7.61, 5.49, 11.22], [9.52, 4.42, 14.28], [9.52, 4.38, 18.43], [7.62, 5.49, 21.46], [7.62, 3.29, 24.54], [9.52, 4.39, 27.61], [7.62, 5.5, 30.65], [9.52, 2.2, 2.09], [11.43, 1.09, 5.12], [9.52, -0.0, 8.18], [9.48, 2.23, 11.29], [11.42, 1.1, 14.17], [11.42, 1.09, 18.41], [9.52, 2.19, 21.46], [9.52, -0.01, 24.54], [11.42, 1.09, 27.61], [9.52, 2.2, 30.65], [11.42, 5.5, 2.08], [13.33, 4.4, 5.12], [11.42, 3.29, 8.18], [11.43, 5.49, 11.23], [13.35, 4.39, 14.28], [13.33, 4.38, 18.41], [11.43, 5.49, 21.46], [11.43, 3.29, 24.54], [13.33, 4.39, 27.61], [11.43, 5.5, 30.65], [13.33, 2.2, 2.09], [15.24, 1.1, 5.12], [13.34, -0.01, 8.18], [13.37, 2.21, 11.28], [15.25, 1.08, 14.28], [15.23, 1.08, 18.41], [13.33, 2.19, 21.45], [13.33, -0.01, 24.54], [15.23, 1.1, 27.61], [13.33, 2.2, 30.65], [15.23, 5.5, 2.08], [17.14, 4.39, 5.12], [15.23, 3.3, 8.19], [15.24, 5.49, 11.28], [17.14, 4.36, 14.28], [17.13, 4.39, 18.43], [15.23, 5.49, 21.46], [15.23, 3.29, 24.54], [17.14, 4.39, 27.61], [15.23, 5.5, 30.65], [3.81, 1.1, 2.66], [1.9, 2.19, 4.32], [1.9, -0.0, 5.84], [3.81, 1.09, 7.43], [1.91, 2.22, 8.97], [1.91, -0.02, 10.52], [3.79, 1.09, 12.04], [1.9, 2.21, 13.6], [1.9, -0.01, 17.68], [1.9, 2.2, 19.02], [3.81, 1.09, 20.67], [1.9, -0.01, 22.18], [1.9, 2.19, 23.77], [3.8, 1.09, 25.3], [1.9, -0.0, 26.89], [1.9, 2.19, 28.42], [3.81, 1.1, 30.07], [7.62, 1.1, 2.66], [5.71, 2.2, 4.31], [5.71, -0.0, 5.85], [7.62, 1.09, 7.42], [5.7, 2.2, 8.98], [5.72, -0.0, 10.54], [7.63, 1.1, 12.06], [5.7, 2.17, 13.72], [5.7, -0.01, 15.15], [5.7, -0.01, 17.54], [5.72, 2.18, 19.0], [7.62, 1.09, 20.65], [5.72, -0.01, 22.19], [5.72, 2.19, 23.77], [7.62, 1.09, 25.31], [5.71, -0.0, 26.89], [5.71, 2.19, 28.42], [7.62, 1.1, 30.07], [9.52, 4.4, 2.66], [7.62, 5.49, 4.31], [7.61, 3.29, 5.85], [9.52, 4.38, 7.43], [7.62, 5.49, 8.94], [7.6, 3.28, 10.54], [9.53, 4.4, 12.04], [7.59, 5.47, 13.62], [7.63, 3.29, 15.13], [7.62, 3.29, 17.53], [7.6, 5.47, 19.02], [9.52, 4.38, 20.66], [7.62, 3.29, 22.18], [7.62, 5.49, 23.77], [9.52, 4.39, 25.3], [7.61, 3.29, 26.89], [7.61, 5.49, 28.42], [9.52, 4.4, 30.07], [11.42, 1.1, 2.66], [9.52, 2.19, 4.32], [9.52, -0.0, 5.84], [11.43, 1.09, 7.43], [9.54, 2.18, 8.99], [9.55, 0.03, 10.58], [9.51, 2.21, 13.69], [9.54, -0.0, 15.09], [9.53, -0.02, 17.51], [9.52, 2.18, 19.0], [11.43, 1.09, 20.65], [9.52, -0.01, 22.18], [9.52, 2.19, 23.77], [11.42, 1.09, 25.31], [9.52, -0.0, 26.89], [9.52, 2.19, 28.42], [11.43, 1.1, 30.07], [13.33, 4.4, 2.66], [11.42, 5.49, 4.32], [11.42, 3.3, 5.84], [13.33, 4.39, 7.43], [11.43, 5.47, 8.96], [11.43, 3.24, 10.58], [13.33, 4.38, 12.04], [11.46, 5.47, 13.63], [11.42, 3.28, 15.09], [11.42, 3.28, 17.51], [11.44, 5.48, 19.02], [13.33, 4.39, 20.65], [11.43, 3.29, 22.18], [11.43, 5.49, 23.77], [13.33, 4.39, 25.31], [11.42, 3.29, 26.89], [11.42, 5.49, 28.42], [13.33, 4.4, 30.07], [15.24, 1.1, 2.66], [13.33, 2.19, 4.32], [13.33, -0.0, 5.84], [15.23, 1.1, 7.43], [13.31, 2.18, 8.99], [13.29, 0.01, 10.58], [15.23, 1.09, 12.04], [13.34, 2.19, 13.68], [13.31, -0.0, 15.09], [13.32, -0.02, 17.51], [13.33, 2.18, 18.99], [15.23, 1.09, 20.65], [13.33, -0.01, 22.18], [13.33, 2.19, 23.76], [15.23, 1.09, 25.31], [13.33, -0.0, 26.89], [13.33, 2.19, 28.42], [15.23, 1.1, 30.07], [17.14, 4.4, 2.66], [15.23, 5.5, 4.31], [15.23, 3.3, 5.84], [17.14, 4.4, 7.42], [15.25, 5.5, 8.98], [15.24, 3.3, 10.54], [17.14, 4.39, 12.04], [15.25, 5.49, 13.72], [15.23, 3.28, 15.13], [15.24, 3.28, 17.53], [15.23, 5.48, 19.0], [17.14, 4.39, 20.67], [15.23, 3.29, 22.18], [15.23, 5.49, 23.77], [17.14, 4.39, 25.3], [15.23, 3.29, 26.89], [15.23, 5.49, 28.42], [17.14, 4.4, 30.07], [1.89, -0.0, 15.27]], "top_of_the_easiest_route_A": [[1.9, 0.0, 1.2], [1.9, 0.0, 31.53], [5.71, 0.0, 1.2], [5.71, 0.0, 31.53], [7.62, 3.3, 1.2], [7.62, 3.3, 31.53], [9.52, 0.0, 1.2], [9.52, 0.0, 31.53], [11.43, 3.3, 1.2], [11.43, 3.3, 31.53], [13.33, 0.0, 1.2], [13.33, 0.0, 31.53], [15.23, 3.3, 1.2], [15.23, 3.3, 31.53], [1.9, 2.2, 2.08], [3.79, 1.08, 5.11], [1.86, -0.02, 8.16], [1.85, 2.17, 11.25], [3.74, 1.07, 14.27], [3.86, 1.16, 18.5], [1.93, 2.23, 21.5], [1.93, 0.02, 24.57], [3.83, 1.1, 27.63], [1.9, 2.2, 30.66], [5.71, 2.2, 2.08], [7.6, 1.09, 5.1], [5.7, -0.03, 8.17], [5.65, 2.16, 11.27], [7.56, 1.08, 14.32], [7.68, 1.15, 18.47], [5.74, 2.22, 21.45], [5.75, 0.01, 24.55], [7.63, 1.11, 27.63], [5.71, 2.2, 30.66], [7.61, 5.5, 2.08], [9.5, 4.38, 5.11], [7.58, 3.27, 8.19], [7.58, 5.46, 11.26], [9.49, 4.38, 14.31], [9.59, 4.5, 18.37], [7.66, 5.51, 21.48], [7.64, 3.31, 24.54], [9.53, 4.4, 27.62], [7.62, 5.5, 30.66], [9.52, 2.2, 2.08], [11.41, 1.08, 5.1], [9.49, -0.03, 8.18], [9.45, 2.15, 11.3], [11.37, 1.1, 14.3], [11.46, 1.18, 18.43], [9.57, 2.24, 21.46], [9.54, 0.02, 24.55], [11.44, 1.1, 27.63], [9.52, 2.2, 30.66], [11.42, 5.5, 2.08], [13.31, 4.38, 5.11], [11.39, 3.25, 8.18], [11.38, 5.45, 11.16], [13.26, 4.37, 14.28], [13.39, 4.42, 18.5], [11.46, 5.51, 21.53], [11.46, 3.3, 24.57], [13.35, 4.41, 27.62], [11.43, 5.5, 30.65], [13.33, 2.2, 2.08], [15.22, 1.08, 5.11], [13.3, -0.03, 8.18], [13.28, 2.17, 11.28], [15.18, 1.07, 14.3], [15.28, 1.13, 18.43], [13.37, 2.2, 21.48], [13.36, 0.01, 24.56], [15.25, 1.11, 27.62], [13.33, 2.2, 30.66], [15.23, 5.5, 2.08], [17.11, 4.38, 5.1], [15.2, 3.27, 8.19], [15.22, 5.45, 11.27], [17.08, 4.38, 14.32], [17.18, 4.44, 18.4], [15.3, 5.5, 21.45], [15.26, 3.31, 24.55], [17.15, 4.41, 27.63], [15.24, 5.5, 30.66], [3.8, 1.1, 2.66], [1.89, 2.18, 4.31], [1.88, -0.01, 5.82], [3.78, 1.07, 7.42], [1.87, 2.17, 8.95], [1.85, -0.03, 10.5], [3.74, 1.05, 12.04], [1.84, 2.18, 13.7], [2.56, -1.41, 16.3], [1.94, 2.25, 19.04], [3.81, 1.11, 20.72], [1.94, 0.02, 22.23], [1.93, 2.22, 23.8], [3.84, 1.11, 25.32], [1.92, 0.01, 26.91], [1.92, 2.2, 28.43], [3.81, 1.1, 30.08], [7.61, 1.1, 2.65], [5.7, 2.18, 4.31], [5.7, -0.02, 5.83], [7.59, 1.08, 7.41], [5.68, 2.17, 8.95], [5.68, -0.04, 10.52], [7.54, 1.04, 12.09], [5.66, 2.17, 13.7], [5.77, 0.04, 17.79], [5.77, 2.26, 19.03], [7.67, 1.12, 20.69], [5.76, 0.02, 22.2], [5.74, 2.21, 23.78], [7.64, 1.12, 25.33], [5.73, 0.01, 26.9], [5.72, 2.21, 28.43], [7.62, 1.1, 30.08], [9.52, 4.4, 2.65], [7.6, 5.48, 4.31], [7.6, 3.28, 5.84], [9.49, 4.37, 7.41], [7.58, 5.47, 8.95], [7.56, 3.26, 10.54], [9.48, 4.37, 12.05], [7.56, 5.48, 13.71], [7.57, 3.29, 15.16], [7.66, 3.35, 17.56], [7.65, 5.55, 19.03], [9.57, 4.44, 20.64], [7.65, 3.32, 22.2], [7.65, 5.51, 23.78], [9.54, 4.41, 25.32], [7.63, 3.31, 26.9], [7.63, 5.51, 28.43], [9.52, 4.4, 30.08], [11.42, 1.1, 2.65], [9.51, 2.19, 4.3], [9.5, -0.02, 5.83], [11.4, 1.06, 7.4], [9.48, 2.16, 8.97], [9.48, -0.04, 10.52], [11.38, 1.06, 12.07], [9.46, 2.17, 13.72], [9.47, -0.01, 15.17], [9.57, 0.05, 17.56], [9.57, 2.28, 19.03], [11.46, 1.11, 20.67], [9.56, 0.03, 22.21], [9.56, 2.22, 23.78], [11.45, 1.11, 25.33], [9.53, 0.01, 26.91], [9.54, 2.21, 28.43], [11.43, 1.1, 30.08], [13.33, 4.4, 2.66], [11.41, 5.48, 4.31], [11.4, 3.27, 5.83], [13.3, 4.36, 7.42], [11.39, 5.47, 8.9], [11.37, 3.24, 10.52], [13.28, 4.39, 12.04], [11.34, 5.46, 13.49], [11.42, 3.25, 15.14], [11.53, 3.35, 17.58], [11.48, 5.54, 19.15], [13.36, 4.41, 20.72], [11.47, 3.31, 22.22], [11.45, 5.51, 23.82], [13.36, 4.41, 25.32], [11.44, 3.3, 26.91], [11.44, 5.5, 28.42], [13.33, 4.4, 30.08], [15.23, 1.1, 2.66], [13.31, 2.18, 4.31], [13.31, -0.02, 5.83], [15.2, 1.07, 7.42], [13.3, 2.17, 8.96], [13.28, -0.03, 10.53], [15.2, 1.06, 12.07], [13.29, 2.17, 13.7], [13.27, -0.04, 15.16], [13.36, 0.03, 17.57], [13.39, 2.21, 19.06], [15.29, 1.13, 20.67], [13.36, 0.02, 22.22], [13.36, 2.21, 23.79], [15.26, 1.11, 25.32], [13.35, 0.01, 26.91], [13.34, 2.2, 28.43], [15.24, 1.1, 30.08], [17.13, 4.4, 2.65], [15.21, 5.48, 4.31], [15.21, 3.28, 5.84], [17.1, 4.37, 7.41], [15.21, 5.46, 8.96], [15.2, 3.26, 10.54], [17.12, 4.35, 12.09], [15.18, 5.47, 13.72], [15.18, 3.27, 15.15], [15.26, 3.33, 17.56], [15.31, 5.53, 19.02], [17.21, 4.4, 20.64], [15.28, 3.31, 22.2], [15.27, 5.51, 23.77], [17.16, 4.42, 25.32], [15.25, 3.31, 26.9], [15.24, 5.5, 28.43], [17.14, 4.4, 30.08], [5.14, -0.28, 15.55]]}, "run_times": ["search for forms and paths on the learned potential PET-MAD (209 atoms): 9,399 s on 16 vCPUs (AMD EPYC).", "r²SCAN relaxations of forms, paths and saddles in our DFT code, 14 runs (209 atoms): 11 to 130 s each on one H100.", "force constants on the learned potential PET-MAD, from which DFT's optimiser starts, 8 runs (209 atoms): 95 to 412 s each on 8 vCPUs (AMD EPYC, Intel Xeon).", "search for forms and paths on the learned potential PET-MAD, 14 runs (95 to 209 atoms): 3 to 4,520 s each on 8 vCPUs (AMD EPYC, Intel Xeon).", "r²SCAN single point, with a search for lower electronic states, in our DFT code, 8 runs (209 atoms): 61 to 72 s each on one H100.", "PBEsol stresses of the perfect crystal, for its lattice, in our DFT code (3 atoms): 6 s on 16 vCPUs (AMD EPYC).", "PBEsol single point, with a search for lower electronic states, in our DFT code, 4 runs (209 atoms): 26 to 34 s each on one H100.", "RPBE stresses of the perfect crystal, for its lattice, in our DFT code (3 atoms): 6 s on 16 vCPUs (AMD EPYC).", "RPBE single point, with a search for lower electronic states, in our DFT code, 4 runs (209 atoms): 27 to 36 s each on one H100.", "r²SCAN single point, with a search for lower electronic states, in our DFT code (210 atoms): 57 s on one H200.", "PBEsol single point, with a search for lower electronic states, in our DFT code (210 atoms): 40 s on one H200.", "RPBE single point, with a search for lower electronic states, in our DFT code (210 atoms): 25 s on one H200.", "r²SCAN relaxations of forms, paths and saddles in our DFT code, 3 runs (95 atoms): 213 to 532 s each on 8 vCPUs (AMD EPYC 9755, Intel Xeon Platinum 8488C).", "r²SCAN single point, with a search for lower electronic states, in our DFT code, 5 runs (95 to 96 atoms): 460 to 917 s each on 8 vCPUs (AMD EPYC, AMD EPYC 9755, Intel Xeon).", "PBEsol single point, with a search for lower electronic states, in our DFT code, 3 runs (95 to 96 atoms): 212 to 462 s each on 8 vCPUs (AMD EPYC, Intel Xeon).", "RPBE single point, with a search for lower electronic states, in our DFT code, 3 runs (95 to 96 atoms): 197 to 246 s each on 8 vCPUs (AMD EPYC, AMD EPYC 9755)."]}